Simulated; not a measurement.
{"formula": "TlCaUCl6", "space_group": "P-31c", "property": "Bader charges", "method": {"name": "r²SCAN+U (U = 1 eV on uranium), with Bader's analysis of the density", "program": "our DFT code", "known_error": "In our tests on over 100 crystals, our DFT code's and VASP's mean charges of an element differed by 0.01 e in the median, and by about 0.3 e at most, in perchlorates, where our DFT code's match a calculation with all the electrons."}, "notes": ["A Bader charge is not an oxidation state: in a salt it's usually smaller, and in an alloy it also counts how the atoms share the space.", "Our own script averages the atoms' charges, and gives any maximum of the density on a bond between two like atoms of a non-metal or metalloid to those atoms.", "The values leave out spin–orbit coupling.", "The remaining notes are on the crystal's structure and ground state.", "The ground state's moments on uranium are the spins alone, without the orbital moments that spin–orbit coupling brings. The real moments on uranium, and their order, may be quite different, or they may vanish.", "In our tests on UO₂, CeO₂ and CeF₃, the gap in r²SCAN+U was about 1 to 3 eV too narrow (against the measured gaps in Chen and Kaltsoyannis, J. Phys. Chem. C 126, 11426, 2022; Lukens et al., Chemical Science, 2023; and Itoh et al., Journal of Luminescence, 2009).", "With spin–orbit coupling a gap in r²SCAN+U is usually too narrow, so it needn't be nearer the real one than the gap without.", "r²SCAN+U can choose the wrong magnetic order, or give one to a crystal that really has none."], "caution": "The crystal's structure or ground state is in some doubt; see the notes after the results.", "values": {"mean_charges_e": {"Tl": 0.81, "Ca": 1.6, "U": 2.14, "Cl": -0.76}, "mean_basin_volumes_Å3": {"Tl": 34.7, "Ca": 13.2, "U": 22.0, "Cl": 36.9}}, "structure": {"cell": {"a": 7.253, "c": 13.344}, "sites": [["Tl", "2b", 0, 0, 0], ["Ca", "2c", "1/3", "2/3", 0.25], ["U", "2d", "2/3", "1/3", 0.25], ["Cl", "12i", 0.0037, 0.3716, 0.1353]], "relaxed_in": "r²SCAN+U (U = 1 eV on uranium)", "starting_structure": "a calculated one from the Alexandria database"}, "ground_state": {"method": "r²SCAN+U", "program": "our DFT code", "energy_above_hull_meV_per_atom": 42, "magnetic_order": "ferromagnetic", "kind_of_order_is_decided_in_this_method": false}, "notes_on_the_results": {"notes": ["The basins leave out 4% of the cell, where the density is under 0.001 electrons per bohr³.", "The remaining notes are on the crystal's structure and ground state.", "The magnetic order is undecided, since the lowest states are too close to rank with confidence. The spins lie 7.3 Å or more apart and hardly couple, so they would be paramagnetic at all but the lowest temperatures.", "The gap depends on the order: in r²SCAN+U and on the same k-points, another state, with opposed spins and no net moment, has a gap that is 0.05 eV wider."]}, "run_times": {"this_property": ["Our DFT code, r²SCAN+U single point with Bader charges (18 atoms, 75 k-points, spin-polarised): 36 s on 16 vCPUs (Intel Xeon)."]}}